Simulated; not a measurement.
{"material": "amorphous Mg₀.₈Si₀.₂O₁.₂ on Si", "family": "amorphous insulators on silicon, germanium and other cubic channels", "design": {"channel": "Si", "host": "Mg", "guest": "Si", "share": 0.2, "nitrogen": 0}, "what": "one cell of amorphous Mg₀.₈Si₀.₂O₁.₂", "formula": "Mg48O72Si12", "method": "Quenched from the melt with the learned potential PET-MAD, which also gave the vibrations, and relaxed with its cell in r²SCAN (our DFT code). The gap with vibrations is from one snapshot, so its difference from the gap at rest is noisy. A gap is at Γ. It passes over one filled level for every 20 anions, and up to as many empty ones that are spread over fewer than ten atoms. The optical permittivity is from r²SCAN in VASP.", "check_against_measurements": {"summary": "This method failed its check, against internal photoemission from one group on 12 channels and photoemission from seven groups on silicon. Between channels, a change in the insulator's conduction edge over the channel's valence edge was 0.68 eV off (root mean square), where 0.5 was allowed and predicting no change gives 0.70. A change of insulator was 0.69 eV off for electrons, against 0.64, and 0.87 for holes, against 0.92. Without silica, both were about twice as far off as predicting no change. Against internal photoemission, the conduction edges of insulators other than silica lay 0.5 eV too low on silicon, on average, and 0.5 eV too high on germanium. Barriers for holes were 0.7 eV too high on average, and Al₂O₃'s and HfO₂'s on silicon 0.9 to 2.3 eV too high. Nine of the alloy channels weren't compared, SiGe among them. The channel's gap, which the barrier for electrons subtracts, is unchecked, as are the density, the permittivity and the bonds.", "properties": {}}, "caveats": ["By our own rule, a cell is partly crystallised if its cations' strongest Bragg peak is over half a perfect crystal's. Glassy ones have 0.15 to 0.4 of it, and some lie between.", "The hybrid's gaps of these glasses can miss those of real films by about 2 eV either way. Silica's is 9.9 eV against a measured 8.9 (Afanas'ev and Stesmans, 2000)."], "quench_ps": 13.8, "partly_crystallised": false, "density_g_cm3": 2.806, "optical_permittivity_zz": 2.659, "gap_ev": {"r2scan": 3.919, "hse06": 4.935, "dielectric_dependent_pbe0": 6.889, "dielectric_dependent_pbe0_with_vibrations": 6.511}, "cations": {"Mg": {"anions_around": 4.521, "median_bond_angstrom": 2.024}, "Si": {"anions_around": 4.0, "median_bond_angstrom": 1.633}}, "largest_force_left_ev_angstrom": 0.035, "structure_from_learned_potential": {"lattice_angstrom": [[11.639, 0.0, 0.0], [0.0, 11.639, 0.0], [0.0, 0.0, 11.639]], "sites_fractional": [["Mg", 0.9281, 0.7873, 0.8735], ["O", 0.7983, 0.4366, 0.3903], ["Mg", 0.8202, 0.6168, 0.1154], ["O", 0.3814, 0.3675, 0.6953], ["O", 0.1675, 0.2264, 0.5395], ["O", 0.6109, 0.051, 0.4661], ["Mg", 0.5528, 0.6671, 0.4973], ["O", 0.6274, 0.7496, 0.6256], ["O", 0.778, 0.1346, 0.0826], ["Mg", 0.5709, 0.1768, 0.5914], ["Si", 0.4786, 0.9377, 0.1467], ["O", 0.9493, 0.491, 0.8904], ["Mg", 0.3859, 0.605, 0.9262], ["Mg", 0.5861, 0.7321, 0.9873], ["Mg", 0.2661, 0.3349, 0.8204], ["Mg", 0.1206, 0.5313, 0.8093], ["Mg", 0.7558, 0.1643, 0.4175], ["O", 0.3809, 0.2285, 0.9036], ["O", 0.1839, 0.2854, 0.1139], ["Si", 0.3603, 0.0048, 0.582], ["O", 0.4371, 0.61, 0.297], ["Mg", 0.1465, 0.4178, 0.5691], ["Mg", 0.022, 0.2745, 0.8241], ["Mg", 0.7915, 0.7996, 0.6125], ["Mg", 0.3882, 0.8526, 0.3869], ["O", 0.1347, 0.1602, 0.8824], ["O", 0.5484, 0.0272, 0.2331], ["Mg", 0.1303, 0.8299, 0.3291], ["O", 0.9904, 0.6565, 0.1326], ["O", 0.692, 0.5127, 0.7819], ["O", 0.2955, 0.4405, 0.4621], ["Mg", 0.3342, 0.2614, 0.5707], ["O", 0.2524, 0.5779, 0.161], ["O", 0.4223, 0.9941, 0.0299], ["Si", 0.8908, 0.4051, 0.9869], ["O", 0.1229, 0.8286, 0.1499], ["O", 0.5406, 0.9589, 0.8064], ["O", 0.2102, 0.9315, 0.9004], ["O", 0.8748, 0.6992, 0.7252], ["Mg", 0.7146, 0.2043, 0.9271], ["Mg", 0.8554, 0.5349, 0.7564], ["Mg", 0.2323, 0.712, 0.6025], ["Si", 0.8703, 0.1214, 0.1862], ["O", 0.8935, 0.8317, 0.0529], ["O", 0.2825, 0.7619, 0.757], ["Si", 0.3929, 0.5636, 0.174], ["Mg", 0.234, 0.4325, 0.0791], ["Mg", 0.2595, 0.9066, 0.0842], ["O", 0.6316, 0.2301, 0.7656], ["O", 0.0185, 0.0233, 0.6518], ["O", 0.3675, 0.888, 0.2185], ["O", 0.9095, 0.6159, 0.4763], ["O", 0.2197, 0.076, 0.1056], ["O", 0.739, 0.0396, 0.8845], ["Si", 0.2352, 0.1826, 0.1957], ["Mg", 0.9979, 0.6657, 0.6089], ["Mg", 0.0936, 0.0147, 0.8127], ["O", 0.4659, 0.2635, 0.4592], ["O", 0.0947, 0.7191, 0.8873], ["O", 0.9006, 0.2118, 0.7279], ["O", 0.9731, 0.0555, 0.1205], ["Si", 0.2177, 0.7924, 0.8742], ["O", 0.081, 0.806, 0.6063], ["Mg", 0.5754, 0.7117, 0.2431], ["O", 0.9249, 0.142, 0.4555], ["Mg", 0.5088, 0.0874, 0.9121], ["Mg", 0.0687, 0.174, 0.0438], ["Mg", 0.0148, 0.2592, 0.3661], ["O", 0.8636, 0.4533, 0.1129], ["Mg", 0.1509, 0.6736, 0.0667], ["Si", 0.8922, 0.4737, 0.4844], ["O", 0.1431, 0.1722, 0.2986], ["O", 0.3458, 0.0233, 0.4403], ["Mg", 0.0059, 0.1889, 0.5937], ["O", 0.5548, 0.8073, 0.3888], ["O", 0.5704, 0.8361, 0.12], ["O", 0.2273, 0.9805, 0.6248], ["O", 0.8602, 0.4458, 0.6189], ["O", 0.2876, 0.7451, 0.9863], ["O", 0.9103, 0.2438, 0.2369], ["O", 0.4349, 0.8901, 0.5914], ["O", 0.1236, 0.3714, 0.7404], ["Mg", 0.6671, 0.9369, 0.3441], ["O", 0.1321, 0.5779, 0.6416], ["Mg", 0.6027, 0.9109, 0.564], ["Mg", 0.6384, 0.3727, 0.4342], ["Mg", 0.193, 0.0996, 0.4331], ["Mg", 0.84, 0.7229, 0.3628], ["O", 0.7022, 0.2615, 0.5385], ["O", 0.3981, 0.42, 0.1648], ["O", 0.9484, 0.9535, 0.8579], ["O", 0.7976, 0.863, 0.4562], ["O", 0.699, 0.5936, 0.991], ["Mg", 0.3167, 0.603, 0.4154], ["Mg", 0.9172, 0.9753, 0.3957], ["O", 0.2472, 0.7558, 0.4196], ["Mg", 0.4632, 0.317, 0.0395], ["O", 0.7089, 0.8115, 0.8735], ["O", 0.7571, 0.3741, 0.9382], ["Mg", 0.6345, 0.1573, 0.1673], ["O", 0.253, 0.4863, 0.9203], ["O", 0.5742, 0.199, 0.0209], ["O", 0.0908, 0.9603, 0.4406], ["Mg", 0.3859, 0.3535, 0.3389], ["Mg", 0.4256, 0.4812, 0.5805], ["O", 0.4712, 0.6221, 0.0775], ["O", 0.5068, 0.6824, 0.8421], ["Mg", 0.7658, 0.3074, 0.6789], ["O", 0.8011, 0.044, 0.2847], ["O", 0.4098, 0.1192, 0.6396], ["Mg", 0.7966, 0.3663, 0.2412], ["O", 0.9589, 0.827, 0.2883], ["O", 0.3925, 0.6492, 0.572], ["Si", 0.1003, 0.9376, 0.5795], ["Mg", 0.659, 0.6781, 0.7721], ["Si", 0.9834, 0.7951, 0.1523], ["Mg", 0.8623, 0.99, 0.9991], ["Si", 0.6753, 0.9347, 0.815], ["O", 0.3622, 0.2041, 0.2486], ["Si", 0.6622, 0.4825, 0.9153], ["O", 0.9592, 0.2862, 0.9798], ["Mg", 0.4981, 0.3174, 0.8017], ["O", 0.5337, 0.4302, 0.9279], ["O", 0.665, 0.2667, 0.29], ["Mg", 0.4759, 0.1205, 0.3651], ["Mg", 0.4458, 0.7621, 0.7058], ["O", 0.5624, 0.504, 0.4918], ["O", 0.012, 0.4023, 0.4596], ["O", 0.7367, 0.6744, 0.2448], ["Mg", 0.2785, 0.098, 0.9479], ["O", 0.7375, 0.9456, 0.6856], ["Mg", 0.864, 0.0469, 0.7434]]}, "structure_after_r2scan": {"lattice_angstrom": [[11.656, -0.229, 0.011], [-0.229, 11.735, -0.171], [0.011, -0.171, 11.495]], "sites_fractional": [["Mg", 0.9189, 0.786, 0.8746], ["O", 0.7971, 0.4382, 0.3938], ["Mg", 0.8189, 0.6141, 0.1194], ["O", 0.388, 0.3708, 0.699], ["O", 0.1713, 0.224, 0.5437], ["O", 0.6177, 0.0501, 0.462], ["Mg", 0.5447, 0.658, 0.4795], ["O", 0.6292, 0.737, 0.6135], ["O", 0.7748, 0.1403, 0.0812], ["Mg", 0.5765, 0.1731, 0.5916], ["Si", 0.4808, 0.9304, 0.1467], ["O", 0.9474, 0.5007, 0.8949], ["Mg", 0.3751, 0.6239, 0.9281], ["Mg", 0.5921, 0.725, 0.9846], ["Mg", 0.27, 0.3607, 0.8221], ["Mg", 0.1137, 0.5368, 0.8117], ["Mg", 0.7599, 0.1625, 0.4179], ["O", 0.3599, 0.2526, 0.9127], ["O", 0.1867, 0.291, 0.1211], ["Si", 0.3671, 0.0038, 0.5796], ["O", 0.4348, 0.6264, 0.3019], ["Mg", 0.1479, 0.4183, 0.5702], ["Mg", 0.0244, 0.2725, 0.8265], ["Mg", 0.7928, 0.7933, 0.6129], ["Mg", 0.3903, 0.8469, 0.3883], ["O", 0.1206, 0.1559, 0.8866], ["O", 0.5494, 0.0288, 0.2292], ["Mg", 0.1298, 0.8271, 0.3325], ["O", 0.9883, 0.6613, 0.1298], ["O", 0.6903, 0.505, 0.7804], ["O", 0.2916, 0.4411, 0.4639], ["Mg", 0.3389, 0.2559, 0.579], ["O", 0.2513, 0.5849, 0.1664], ["O", 0.4254, 0.9784, 0.0287], ["Si", 0.8925, 0.4102, 0.9887], ["O", 0.1225, 0.8354, 0.1517], ["O", 0.5337, 0.9212, 0.7996], ["O", 0.2048, 0.9362, 0.8987], ["O", 0.8746, 0.6973, 0.7234], ["Mg", 0.7074, 0.203, 0.9224], ["Mg", 0.854, 0.5376, 0.7597], ["Mg", 0.2358, 0.7151, 0.6043], ["Si", 0.8685, 0.1243, 0.184], ["O", 0.8925, 0.8338, 0.0535], ["O", 0.2868, 0.7662, 0.76], ["Si", 0.3915, 0.5732, 0.1775], ["Mg", 0.236, 0.4371, 0.0814], ["Mg", 0.2615, 0.9153, 0.0841], ["O", 0.6326, 0.2253, 0.7635], ["O", 0.0231, 0.021, 0.6552], ["O", 0.3703, 0.8815, 0.2194], ["O", 0.9156, 0.616, 0.475], ["O", 0.2295, 0.0836, 0.1029], ["O", 0.7076, 0.0264, 0.8963], ["Si", 0.2448, 0.191, 0.1958], ["Mg", 0.0017, 0.6662, 0.6126], ["Mg", 0.0783, 0.0085, 0.8245], ["O", 0.4689, 0.2588, 0.4669], ["O", 0.0888, 0.7258, 0.8813], ["O", 0.8999, 0.2073, 0.7289], ["O", 0.9683, 0.0611, 0.1133], ["Si", 0.2134, 0.7983, 0.8733], ["O", 0.0843, 0.8075, 0.6098], ["Mg", 0.5778, 0.7154, 0.2381], ["O", 0.929, 0.139, 0.4574], ["Mg", 0.527, 0.0501, 0.918], ["Mg", 0.0665, 0.184, 0.0491], ["Mg", 0.0239, 0.2563, 0.3688], ["O", 0.8617, 0.4548, 0.1176], ["Mg", 0.1509, 0.6764, 0.0706], ["Si", 0.8973, 0.4745, 0.4845], ["O", 0.1538, 0.1728, 0.3006], ["O", 0.3507, 0.0265, 0.4383], ["Mg", 0.0129, 0.1835, 0.5974], ["O", 0.5599, 0.8121, 0.3847], ["O", 0.5799, 0.8385, 0.1193], ["O", 0.2343, 0.9799, 0.6238], ["O", 0.8667, 0.4474, 0.621], ["O", 0.2808, 0.7554, 0.988], ["O", 0.9129, 0.2448, 0.2417], ["O", 0.4383, 0.8897, 0.5797], ["O", 0.1239, 0.3747, 0.744], ["Mg", 0.6667, 0.942, 0.329], ["O", 0.1329, 0.5797, 0.6431], ["Mg", 0.6112, 0.8978, 0.5417], ["Mg", 0.6403, 0.368, 0.4361], ["Mg", 0.1989, 0.0981, 0.4331], ["Mg", 0.8398, 0.7222, 0.3666], ["O", 0.7071, 0.2629, 0.5382], ["O", 0.3994, 0.4327, 0.1679], ["O", 0.9267, 0.9523, 0.8543], ["O", 0.7978, 0.8629, 0.4597], ["O", 0.701, 0.5892, 0.9928], ["Mg", 0.3065, 0.6015, 0.4145], ["Mg", 0.9183, 0.9742, 0.3954], ["O", 0.2434, 0.7541, 0.4222], ["Mg", 0.4573, 0.313, 0.0482], ["O", 0.7119, 0.7988, 0.8664], ["O", 0.7609, 0.3722, 0.9348], ["Mg", 0.6273, 0.1609, 0.1593], ["O", 0.2448, 0.5035, 0.9252], ["O", 0.5627, 0.1916, 0.0114], ["O", 0.0933, 0.9596, 0.4423], ["Mg", 0.408, 0.3697, 0.3542], ["Mg", 0.4191, 0.4849, 0.5819], ["O", 0.4683, 0.6324, 0.0785], ["O", 0.5048, 0.6753, 0.8386], ["Mg", 0.7718, 0.3057, 0.6816], ["O", 0.804, 0.042, 0.2809], ["O", 0.4169, 0.1162, 0.6479], ["Mg", 0.8002, 0.3638, 0.2441], ["O", 0.9573, 0.8281, 0.29], ["O", 0.3927, 0.6501, 0.569], ["Si", 0.1056, 0.9371, 0.5816], ["Mg", 0.6496, 0.6631, 0.76], ["Si", 0.9829, 0.799, 0.1515], ["Mg", 0.8481, 0.986, 0.0], ["Si", 0.671, 0.9165, 0.8103], ["O", 0.3752, 0.2181, 0.2417], ["Si", 0.6638, 0.4755, 0.9163], ["O", 0.9659, 0.2985, 0.9832], ["Mg", 0.4937, 0.3023, 0.8093], ["O", 0.5392, 0.4181, 0.9357], ["O", 0.6639, 0.264, 0.2884], ["Mg", 0.4808, 0.1248, 0.3619], ["Mg", 0.4516, 0.7753, 0.7112], ["O", 0.5375, 0.4902, 0.4599], ["O", 0.0141, 0.4039, 0.4567], ["O", 0.7343, 0.6736, 0.2476], ["Mg", 0.2708, 0.1116, 0.9393], ["O", 0.7344, 0.9393, 0.684], ["Mg", 0.8636, 0.0428, 0.7311]]}, "run_times": ["r²SCAN and HSE06 on the channel's crystal in our DFT code (8 atoms): 26 s on 16 vCPUs (Intel Xeon).", "melt, quench and vibrations of the glass with PET-MAD, 6 runs (132 atoms): 2,830 to 3,625 s each on 4 vCPUs (AMD EPYC).", "r²SCAN relaxation of the glass in our DFT code, 6 runs (132 atoms): 139 to 285 s each on 16 vCPUs (AMD EPYC, Intel Xeon).", "levels of the glass in our DFT code, once with HSE06 and twice with dielectric-dependent PBE0, 6 runs (132 atoms): 309 to 537 s each on 16 vCPUs (AMD EPYC, Intel Xeon).", "melt and quench of the insulator on the channel with PET-MAD, 9 runs (247 atoms): 826 to 21,298 s each on 16 vCPUs (AMD EPYC, Intel Xeon).", "r²SCAN relaxation of the stack in our DFT code, 9 runs (247 atoms): 110 to 315 s each on 16 vCPUs (AMD EPYC, Intel Xeon).", "melt and quench of the insulator on the channel with PET-MAD, with no result as it passed its time limit: 21,604 s on 16 vCPUs (AMD EPYC)."]}